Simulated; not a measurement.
{"material": "Sb on Ga₂AsP(110)", "family": "semiconductors under one contact", "design": {"semiconductor": "Ga2AsP", "face": "(110)", "contact": "Sb"}, "name": "Sb on Ga₂AsP(110)", "semiconductor": "Ga2AsP", "semiconductor_face": "(110)", "contact": "Sb", "contact_structure": "arsenic type", "contact_space_group": "R-3m", "spin": "none, so any magnetic order is left out", "terminating_element": null, "segregated_element": null, "method": "Periodic cells of alternating semiconductor and contact, each with two interfaces and its own orientation of the contact, which takes the strain. The learned potential PET-MAD chose each cell's endings and arrangement. Our DFT code then relaxed all but the semiconductor's middle in r²SCAN (PAW, 480 eV). A barrier joins r²SCAN's Fermi level to the bulk's HSE06 band edges through the electrostatic potential in that middle, with spin–orbit coupling in the valence edge. It and the interface energy are means of the cell's two interfaces. The interface energy is against the bulk semiconductor and the strained contact, whose strain energy is the learned potential's, at the chemical potentials given, which are in the middle of any range that is left free, and against the pure element for any added atoms. That with no reservoir has each cell at the potentials that favour it least, of those that the two crystals allow with the difference between the two mixed elements held as given. A relaxation has settled once its forces are under 0.12 eV/Å and the next step promises under 0.03 eV, or once they are under 0.35 eV/Å and two steps have gained under 0.03 eV.", "check_against_measurements": {"summary": "The calculated electron barriers were compared with 84 published values, for cleanly laid metals and a few silicides on 16 semiconductors, and their difference between two semiconductors under one contact was 0.42 eV off (root mean square), or 0.38 eV without two partly finished cases. Diamond, SiC, GaN and ZnO were then set aside, as their barriers had been 0.6 to 1.2 eV off in separate checks of changing the contact, and on the other eleven it was 0.30 eV off, against 0.58 eV for predicting none, with barriers that were 0.16 eV too low on average, and nearly 0.4 eV on ZnS, ZnTe and CdTe. The difference between two contacts on one III–V crystal was worse than predicting none, and so was that between two nitrides or other such compounds on Si or Ge. On Ge, counting a later comparison, six of the seven contacts that were calculated under 0.35 eV measure 0.49 to 0.60. The ordered alloys, InAs, GaSb, AlSb, AlP, BP, BAs, BeTe, CdSe, the polar faces of CdS, compound contacts on any of these but Si and Ge, hole barriers, interface energies and the effect of changing the face are unchecked.", "properties": {"electron barrier": {"bar": "missed, with an error in a change of 0.42 eV, against a bar of 0.40 and 1.50 for predicting no change, once two partly finished cases are counted", "least_change_taken_as_resolved": "0.45 eV"}}, "failed": {"a barrier's change between two contacts on one III–V crystal": "an error in a change of 0.22 eV, against a bar of 0.40 and 0.17 for predicting no change", "a barrier's change between two nitrides or other such compounds on Si or Ge": "an error in a change of 0.36 eV, against a bar of 0.40 and 0.26 for predicting no change"}}, "notes": ["arsenic's chemical potential is against its layers as r²SCAN relaxed them, which lie much further apart than in grey arsenic", "every interface is clean and at 0 K; the search lets the outer 3 to 4 Å of each crystal mix, which for a reactive metal can take up most or all of the contact, as that may be only 11 Å thick", "the search is short and can miss the lowest arrangement, and the barriers have no image lowering or band bending", "the k-mesh is shifted to leave out the zone's centre, so states at a band's very edge aren't sampled; a negative barrier means that the Fermi level lies in the band, and its size is rough", "VASP supplied the band edges' small steps from the k-mesh to the true extrema, and the spin–orbit shift", "the two mixed elements' chemical potentials differ as the energies of formation of GaAs and GaP do, or as nearly as the contact allows", "Ga₂AsP is an ordered crystal, which stands for the alloy with equal parts"], "electron_barrier_eV": 1.02, "hole_barrier_eV": 0.79, "hse06_band_gap_eV": 1.81, "interface_energy_J_per_m2": 0.62, "interface_energy_with_no_reservoir_J_per_m2": 0.63, "values_are": "means over the cells", "cells_without_a_result": 0, "barrier_standard_error_eV": 0.08, "barrier_standard_error_is": "from these cells' scatter", "chemical_potentials_against_the_elements_eV": {"Ga": -0.44, "As": -0.44, "P": -0.59, "Sb": 0.0}, "cells": [{"contact_face": "(0001)", "contact_strains_percent": [4.5, 2.5], "area_angstrom2": 87.4, "formula": "As28Ga52P24Sb36", "electron_barrier_eV": 1.06, "hole_barrier_eV": 0.75, "interface_energy_J_per_m2": 0.42, "k_mesh": [4, 2, 1], "largest_force_eV_per_angstrom": 0.029, "relaxation_settled": true, "thickest_mixed_layer_angstrom": 0.0, "contact_atoms": 36, "contact_atoms_over_3.6_angstrom_from_the_semiconductors": 20, "structure_from_the_learned_potential": {"lattice_angstrom": [[-7.861, 0.0, 0.0], [-3.93, -11.122, 0.0], [3.98, 5.502, 40.764]], "species": ["Sb", "Sb", "Sb", "Sb", "Sb", "Sb", "Sb", "Sb", "Ga", "Ga", "Ga", "Ga", "As", "As", "As", "As", "P", "P", "P", "P", "Ga", "Ga", "Ga", "Ga", "Ga", "Ga", "Ga", "Ga", "As", "As", "As", "As", "Ga", "P", "Ga", "P", "Ga", "P", "Ga", "P", "As", "Ga", "As", "Ga", "As", "Ga", "As", "Ga", "Ga", "P", "Ga", "P", "Ga", "P", "Ga", "P", "As", "Ga", "As", "Ga", "As", "Ga", "As", "Ga", "Ga", "P", "Ga", "P", "Ga", "P", "Ga", "P", "As", "Ga", "As", "Ga", "As", "Ga", "As", "Ga", "Ga", "P", "Ga", "P", "Ga", "P", "Ga", "P", "As", "As", "As", "As", "Ga", "Ga", "Ga", "Ga", "Ga", "Ga", "Ga", "Ga", "P", "P", "P", "P", "As", "As", "As", "As", "Ga", "Ga", "Ga", "Ga", "Sb", "Sb", "Sb", "Sb", "Sb", "Sb", "Sb", "Sb", "Sb", "Sb", "Sb", "Sb", "Sb", "Sb", "Sb", "Sb", "Sb", "Sb", "Sb", "Sb", "Sb", "Sb", "Sb", "Sb", "Sb", "Sb", "Sb", "Sb"], "cartesian_positions_angstrom": [[-9.782, -9.497, -14.238], [-1.963, -3.917, -14.224], [-5.912, -9.486, -14.228], [-5.869, -3.915, -14.233], [-3.917, -5.97, -14.262], [-7.855, -0.375, -14.273], [-3.912, -0.443, -14.213], [-7.848, -5.945, -14.232], [-9.812, -8.439, -11.786], [-1.958, -2.876, -11.773], [-5.886, -8.438, -11.779], [-5.879, -2.874, -11.779], [-3.918, -6.973, -11.776], [-7.849, -1.402, -11.798], [-7.848, -6.961, -11.764], [-3.918, -1.407, -11.729], [-9.818, -9.736, -9.81], [-1.958, -4.178, -9.805], [-5.888, -9.737, -9.807], [-5.889, -4.178, -9.809], [-3.922, -5.506, -9.828], [-7.852, 0.062, -9.84], [-3.923, 0.064, -9.798], [-7.853, -5.497, -9.818], [-9.823, -8.387, -7.851], [-1.958, -2.826, -7.849], [-5.886, -8.387, -7.849], [-5.89, -2.827, -7.851], [-7.854, -1.394, -7.88], [-3.924, -6.954, -7.868], [-7.854, -6.959, -7.868], [-3.924, -1.397, -7.854], [-7.858, -5.518, -5.896], [-9.825, -9.736, -5.896], [-3.928, -5.516, -5.895], [-5.892, -9.737, -5.895], [-7.859, -11.075, -5.89], [-5.894, -4.175, -5.896], [-3.928, -11.082, -5.9], [-1.962, -4.175, -5.895], [-7.861, -6.951, -3.931], [-9.826, -8.391, -3.931], [-3.93, -6.951, -3.931], [-5.896, -8.391, -3.931], [-3.93, -1.39, -3.931], [-5.896, -2.83, -3.931], [-7.861, -1.39, -3.931], [-1.965, -2.83, -3.931], [-7.861, -5.512, -1.965], [-9.826, -9.732, -1.965], [-3.93, -5.512, -1.965], [-5.896, -9.732, -1.965], [-7.861, -11.073, -1.965], [-5.896, -4.171, -1.965], [-3.93, -11.073, -1.965], [-1.965, -4.171, -1.965], [-7.861, -6.951, 0.0], [-9.826, -8.391, 0.0], [-3.93, -6.951, 0.0], [-5.896, -8.391, 0.0], [-3.93, -1.39, 0.0], [-5.896, -2.83, 0.0], [-7.861, -1.39, 0.0], [-1.965, -2.83, 0.0], [-7.861, -5.512, 1.965], [-9.826, -9.732, 1.965], [-3.93, -5.512, 1.965], [-5.896, -9.732, 1.965], [-7.861, -11.073, 1.965], [-5.896, -4.171, 1.965], [-3.93, -11.073, 1.965], [-1.965, -4.171, 1.965], [-7.861, -6.951, 3.931], [-9.826, -8.391, 3.931], [-3.93, -6.951, 3.931], [-5.896, -8.391, 3.931], [-3.93, -1.39, 3.931], [-5.896, -2.83, 3.931], [-7.861, -1.39, 3.931], [-1.965, -2.83, 3.931], [-7.865, -5.524, 5.902], [-9.829, -9.74, 5.893], [-3.934, -5.518, 5.892], [-5.901, -9.74, 5.893], [-7.865, -11.084, 5.898], [-5.901, -4.179, 5.893], [-3.934, -11.08, 5.896], [-1.968, -4.179, 5.894], [-3.935, -6.964, 7.855], [-3.936, -1.404, 7.871], [-7.866, -1.398, 7.868], [-7.866, -6.96, 7.882], [-5.904, -2.832, 7.847], [-5.902, -8.393, 7.848], [-9.829, -8.394, 7.849], [-1.967, -2.832, 7.85], [-3.939, -5.504, 9.8], [-3.939, 0.055, 9.822], [-7.87, 0.046, 9.829], [-7.87, -5.508, 9.844], [-5.905, -4.183, 9.804], [-5.905, -9.748, 9.802], [-9.835, -9.748, 9.806], [-1.974, -4.182, 9.808], [-3.938, -6.982, 11.728], [-3.938, -1.412, 11.768], [-7.869, -1.424, 11.776], [-7.868, -6.976, 11.801], [-9.838, -8.448, 11.778], [-5.898, -8.449, 11.773], [-5.901, -2.888, 11.779], [-1.975, -2.889, 11.786], [-3.943, -6.009, 14.206], [-3.938, -0.388, 14.233], [-7.864, -5.944, 14.273], [-7.869, -0.416, 14.258], [-5.874, -3.936, 14.227], [-5.89, -9.487, 14.224], [-9.847, -9.486, 14.233], [-2.002, -3.943, 14.239], [-7.782, -4.143, 17.802], [-3.863, -1.913, 17.826], [-3.859, -10.796, 17.828], [-7.79, -8.583, 17.786], [-3.864, -6.333, 17.846], [-5.197, -8.575, 19.256], [-9.096, -6.355, 19.266], [-5.191, -4.129, 19.28], [-1.245, -1.909, 19.256], [-9.1, -10.796, 19.269], [-6.521, -6.365, 21.509], [-2.563, -4.133, 21.488], [-6.507, -1.919, 21.515], [-6.516, -10.804, 21.504], [-10.419, -8.583, 21.515], [-3.896, -10.805, 22.949], [-7.83, -8.592, 22.995], [-3.889, -6.333, 22.927], [-7.839, -4.15, 22.976], [-3.892, -1.916, 22.953]]}, "structure_relaxed_in_r2scan": {"lattice_angstrom": [[-7.861, 0.0, 0.0], [-3.93, -11.122, 0.0], [3.959, 5.48, 40.744]], "species": ["Sb", "Sb", "Sb", "Sb", "Sb", "Sb", "Sb", "Sb", "Ga", "Ga", "Ga", "Ga", "As", "As", "As", "As", "P", "P", "P", "P", "Ga", "Ga", "Ga", "Ga", "Ga", "Ga", "Ga", "Ga", "As", "As", "As", "As", "Ga", "P", "Ga", "P", "Ga", "P", "Ga", "P", "As", "Ga", "As", "Ga", "As", "Ga", "As", "Ga", "Ga", "P", "Ga", "P", "Ga", "P", "Ga", "P", "As", "Ga", "As", "Ga", "As", "Ga", "As", "Ga", "Ga", "P", "Ga", "P", "Ga", "P", "Ga", "P", "As", "Ga", "As", "Ga", "As", "Ga", "As", "Ga", "Ga", "P", "Ga", "P", "Ga", "P", "Ga", "P", "As", "As", "As", "As", "Ga", "Ga", "Ga", "Ga", "Ga", "Ga", "Ga", "Ga", "P", "P", "P", "P", "As", "As", "As", "As", "Ga", "Ga", "Ga", "Ga", "Sb", "Sb", "Sb", "Sb", "Sb", "Sb", "Sb", "Sb", "Sb", "Sb", "Sb", "Sb", "Sb", "Sb", "Sb", "Sb", "Sb", "Sb", "Sb", "Sb", "Sb", "Sb", "Sb", "Sb", "Sb", "Sb", "Sb", "Sb"], "cartesian_positions_angstrom": [[-9.783, -9.513, -14.242], [-1.976, -3.943, -14.235], [-5.923, -9.505, -14.233], [-5.868, -3.94, -14.237], [-3.923, -5.979, -14.259], [-7.858, -0.363, -14.263], [-3.918, -0.44, -14.202], [-7.852, -5.933, -14.211], [-9.815, -8.443, -11.797], [-1.962, -2.882, -11.789], [-5.891, -8.444, -11.79], [-5.883, -2.879, -11.791], [-3.924, -6.979, -11.779], [-7.854, -1.408, -11.803], [-7.853, -6.969, -11.761], [-3.923, -1.415, -11.729], [-9.82, -9.728, -9.809], [-1.958, -4.17, -9.805], [-5.889, -9.729, -9.804], [-5.891, -4.17, -9.808], [-3.924, -5.498, -9.84], [-7.855, 0.066, -9.849], [-3.925, 0.072, -9.81], [-7.855, -5.493, -9.824], [-9.825, -8.384, -7.852], [-1.961, -2.823, -7.851], [-5.888, -8.384, -7.85], [-5.891, -2.824, -7.852], [-7.856, -1.388, -7.882], [-3.926, -6.946, -7.873], [-7.856, -6.954, -7.87], [-3.926, -1.39, -7.86], [-7.858, -5.515, -5.9], [-9.825, -9.732, -5.893], [-3.928, -5.513, -5.9], [-5.892, -9.733, -5.892], [-7.858, -11.073, -5.895], [-5.894, -4.171, -5.893], [-3.928, -11.078, -5.904], [-1.962, -4.171, -5.892], [-7.861, -6.951, -3.931], [-9.826, -8.391, -3.931], [-3.93, -6.951, -3.931], [-5.896, -8.391, -3.931], [-3.93, -1.39, -3.931], [-5.896, -2.83, -3.931], [-7.861, -1.39, -3.931], [-1.965, -2.83, -3.931], [-7.861, -5.512, -1.965], [-9.826, -9.732, -1.965], [-3.93, -5.512, -1.965], [-5.896, -9.732, -1.965], [-7.861, -11.073, -1.965], [-5.896, -4.171, -1.965], [-3.93, -11.073, -1.965], [-1.965, -4.171, -1.965], [-7.861, -6.951, 0.0], [-9.826, -8.391, 0.0], [-3.93, -6.951, 0.0], [-5.896, -8.391, 0.0], [-3.93, -1.39, 0.0], [-5.896, -2.83, 0.0], [-7.861, -1.39, 0.0], [-1.965, -2.83, 0.0], [-7.861, -5.512, 1.965], [-9.826, -9.732, 1.965], [-3.93, -5.512, 1.965], [-5.896, -9.732, 1.965], [-7.861, -11.073, 1.965], [-5.896, -4.171, 1.965], [-3.93, -11.073, 1.965], [-1.965, -4.171, 1.965], [-7.861, -6.951, 3.931], [-9.826, -8.391, 3.931], [-3.93, -6.951, 3.931], [-5.896, -8.391, 3.931], [-3.93, -1.39, 3.931], [-5.896, -2.83, 3.931], [-7.861, -1.39, 3.931], [-1.965, -2.83, 3.931], [-7.863, -5.518, 5.905], [-9.827, -9.734, 5.893], [-3.932, -5.514, 5.896], [-5.899, -9.734, 5.892], [-7.863, -11.078, 5.901], [-5.899, -4.173, 5.892], [-3.932, -11.076, 5.9], [-1.966, -4.173, 5.893], [-3.934, -6.955, 7.861], [-3.934, -1.396, 7.872], [-7.864, -1.389, 7.872], [-7.865, -6.953, 7.883], [-5.902, -2.827, 7.851], [-5.9, -8.388, 7.852], [-9.829, -8.389, 7.854], [-1.966, -2.827, 7.854], [-3.934, -5.495, 9.812], [-3.934, 0.063, 9.828], [-7.866, 0.058, 9.84], [-7.865, -5.502, 9.851], [-5.9, -4.173, 9.805], [-5.901, -9.736, 9.806], [-9.829, -9.736, 9.809], [-1.969, -4.173, 9.81], [-3.935, -6.982, 11.733], [-3.935, -1.414, 11.766], [-7.865, -1.424, 11.777], [-7.864, -6.977, 11.804], [-9.835, -8.447, 11.794], [-5.894, -8.45, 11.791], [-5.897, -2.889, 11.791], [-1.972, -2.889, 11.799], [-3.94, -6.003, 14.204], [-3.936, -0.378, 14.217], [-7.858, -5.936, 14.266], [-7.862, -0.429, 14.258], [-5.868, -3.949, 14.233], [-5.877, -9.514, 14.236], [-9.851, -9.509, 14.241], [-1.999, -3.96, 14.244], [-7.801, -4.137, 17.779], [-3.876, -1.919, 17.776], [-3.87, -10.783, 17.794], [-7.803, -8.574, 17.755], [-3.874, -6.326, 17.821], [-5.2, -8.568, 19.246], [-9.098, -6.357, 19.255], [-5.194, -4.122, 19.269], [-1.254, -1.904, 19.233], [-9.094, -10.802, 19.236], [-6.522, -6.367, 21.515], [-2.564, -4.126, 21.488], [-6.504, -1.912, 21.528], [-6.521, -10.809, 21.529], [-10.416, -8.573, 21.524], [-3.886, -10.798, 22.972], [-7.815, -8.59, 23.015], [-3.881, -6.333, 22.942], [-7.821, -4.146, 22.982], [-3.882, -1.929, 22.982]]}}, {"contact_face": "(10-11)", "contact_strains_percent": [4.5, -1.2], "area_angstrom2": 109.3, "formula": "As35Ga65P30Sb45", "electron_barrier_eV": 1.04, "hole_barrier_eV": 0.76, "interface_energy_J_per_m2": 0.66, "rough_electron_barriers_at_the_semiconductors_upper_and_lower_faces_from_the_field_in_its_middle_eV": [0.84, 1.25], "k_mesh": [4, 2, 1], "largest_force_eV_per_angstrom": 0.067, "relaxation_settled": true, "thickest_mixed_layer_angstrom": 0.0, "contact_atoms": 45, "contact_atoms_over_3.6_angstrom_from_the_semiconductors": 25, "structure_from_the_learned_potential": {"lattice_angstrom": [[-7.861, 5.561, 0.0], [-3.93, -11.122, 0.0], [-0.429, -1.954, 40.616]], "species": ["Sb", "Sb", "Sb", "Sb", "Sb", "Sb", "Sb", "Sb", "Sb", "Sb", "Ga", "Ga", "Ga", "Ga", "Ga", "As", "As", "As", "As", "As", "P", "P", "P", "P", "P", "Ga", "Ga", "Ga", "Ga", "Ga", "Ga", "Ga", "Ga", "Ga", "Ga", "As", "As", "As", "As", "As", "Ga", "P", "Ga", "P", "Ga", "P", "Ga", "P", "Ga", "P", "As", "Ga", "As", "Ga", "As", "Ga", "As", "Ga", "As", "Ga", "Ga", "P", "Ga", "P", "Ga", "P", "Ga", "P", "Ga", "P", "As", "Ga", "As", "Ga", "As", "Ga", "As", "Ga", "As", "Ga", "Ga", "P", "Ga", "P", "Ga", "P", "Ga", "P", "Ga", "P", "As", "Ga", "As", "Ga", "As", "Ga", "As", "Ga", "As", "Ga", "Ga", "P", "Ga", "P", "Ga", "P", "Ga", "P", "Ga", "P", "As", "As", "As", "As", "As", "Ga", "Ga", "Ga", "Ga", "Ga", "Ga", "Ga", "Ga", "Ga", "Ga", "P", "P", "P", "P", "P", "As", "As", "As", "As", "As", "Ga", "Ga", "Ga", "Ga", "Ga", "Sb", "Sb", "Sb", "Sb", "Sb", "Sb", "Sb", "Sb", "Sb", "Sb", "Sb", "Sb", "Sb", "Sb", "Sb", "Sb", "Sb", "Sb", "Sb", "Sb", "Sb", "Sb", "Sb", "Sb", "Sb", "Sb", "Sb", "Sb", "Sb", "Sb", "Sb", "Sb", "Sb", "Sb", "Sb"], "cartesian_positions_angstrom": [[-5.955, 1.676, -14.288], [-5.901, -3.895, -14.216], [-9.806, -3.916, -14.225], [-5.835, -9.396, -14.236], [-1.91, -3.919, -14.203], [-3.893, -0.26, -14.526], [-3.914, -5.909, -14.257], [-7.843, -5.96, -14.28], [-7.85, -0.442, -14.205], [-7.866, 5.187, -14.203], [-5.877, 2.676, -11.793], [-9.803, -2.866, -11.768], [-5.901, -8.421, -11.76], [-1.99, -2.836, -11.763], [-5.854, -2.84, -11.759], [-3.922, -1.347, -11.893], [-3.918, -6.958, -11.789], [-7.859, -6.958, -11.775], [-7.848, 4.153, -11.743], [-7.84, -1.403, -11.715], [-5.884, -4.174, -9.81], [-5.88, 1.38, -9.816], [-1.966, 1.376, -9.81], [-9.819, -4.173, -9.801], [-1.963, -4.164, -9.806], [-3.925, 0.02, -9.876], [-3.92, -5.493, -9.832], [-7.852, -5.499, -9.825], [-7.852, 5.631, -9.812], [-7.856, 0.078, -9.798], [-5.884, -2.825, -7.85], [-5.884, 2.735, -7.859], [-5.892, -8.391, -7.855], [-9.818, -2.82, -7.846], [-1.968, -2.822, -7.846], [-3.926, -1.387, -7.878], [-3.926, -6.956, -7.878], [-7.852, -6.952, -7.868], [-7.855, 4.163, -7.866], [-7.852, -1.391, -7.856], [-7.857, -5.516, -5.895], [-5.892, 1.39, -5.898], [-7.857, 0.048, -5.89], [-9.824, -4.174, -5.894], [-3.929, -5.52, -5.899], [-1.962, 1.387, -5.896], [-3.929, 0.043, -5.9], [-5.892, -4.174, -5.895], [-3.927, -11.079, -5.895], [-1.964, -4.174, -5.894], [-7.861, -6.951, -3.931], [-5.896, 2.732, -3.931], [-7.861, -1.39, -3.931], [-9.826, -2.83, -3.931], [-3.93, -6.951, -3.931], [-5.896, -8.391, -3.931], [-3.93, -1.39, -3.931], [-5.896, -2.83, -3.931], [-7.861, 4.171, -3.931], [-1.965, -2.83, -3.931], [-7.861, -5.512, -1.965], [-5.896, 1.39, -1.965], [-7.861, 0.049, -1.965], [-9.826, -4.171, -1.965], [-3.93, -5.512, -1.965], [-1.965, 1.39, -1.965], [-3.93, 0.049, -1.965], [-5.896, -4.171, -1.965], [-3.93, -11.073, -1.965], [-1.965, -4.171, -1.965], [-7.861, -6.951, 0.0], [-5.896, 2.732, 0.0], [-7.861, -1.39, 0.0], [-9.826, -2.83, 0.0], [-3.93, -6.951, 0.0], [-5.896, -8.391, 0.0], [-3.93, -1.39, 0.0], [-5.896, -2.83, 0.0], [-7.861, 4.171, 0.0], [-1.965, -2.83, 0.0], [-7.861, -5.512, 1.965], [-5.896, 1.39, 1.965], [-7.861, 0.049, 1.965], [-9.826, -4.171, 1.965], [-3.93, -5.512, 1.965], [-1.965, 1.39, 1.965], [-3.93, 0.049, 1.965], [-5.896, -4.171, 1.965], [-3.93, -11.073, 1.965], [-1.965, -4.171, 1.965], [-7.861, -6.951, 3.931], [-5.896, 2.732, 3.931], [-7.861, -1.39, 3.931], [-9.826, -2.83, 3.931], [-3.93, -6.951, 3.931], [-5.896, -8.391, 3.931], [-3.93, -1.39, 3.931], [-5.896, -2.83, 3.931], [-7.861, 4.171, 3.931], [-1.965, -2.83, 3.931], [-7.868, -5.519, 5.895], [-5.901, 1.383, 5.898], [-7.864, 0.038, 5.9], [-9.832, -4.176, 5.896], [-3.934, -5.516, 5.892], [-1.971, 1.376, 5.883], [-3.938, 0.039, 5.894], [-5.902, -4.179, 5.896], [-3.932, -11.083, 5.895], [-1.966, -4.178, 5.894], [-7.868, -6.965, 7.871], [-3.935, -1.409, 7.864], [-7.864, -1.399, 7.883], [-3.937, -6.959, 7.866], [-7.868, 4.163, 7.876], [-5.904, 2.73, 7.85], [-5.905, -2.834, 7.85], [-9.829, -2.823, 7.842], [-1.968, -2.836, 7.848], [-5.9, -8.39, 7.815], [-7.871, 0.04, 9.848], [-3.952, 0.05, 9.807], [-7.872, -5.5, 9.813], [-3.946, -5.499, 9.812], [-7.85, 5.625, 9.823], [-5.906, 1.369, 9.808], [-9.827, -4.17, 9.806], [-5.914, -4.182, 9.816], [-1.975, 1.371, 9.765], [-1.972, -4.191, 9.805], [-3.914, -6.952, 11.785], [-7.906, -6.954, 11.79], [-3.949, -1.434, 11.742], [-7.862, -1.414, 11.822], [-7.846, 4.103, 11.746], [-5.906, -2.91, 11.805], [-5.89, 2.616, 11.803], [-1.981, -2.902, 11.775], [-9.83, -2.89, 11.786], [-5.909, -8.326, 11.621], [-3.908, -5.945, 14.28], [-7.901, -5.926, 14.265], [-4.077, -0.588, 14.274], [-7.902, -0.374, 14.301], [-5.888, 1.62, 14.283], [-5.897, -3.928, 14.284], [-7.755, 4.999, 14.25], [-2.003, 1.28, 13.867], [-9.892, -3.906, 14.242], [-1.956, -3.85, 14.243], [-5.697, -8.054, 16.042], [-8.15, -7.73, 17.957], [-12.36, -4.447, 17.797], [-8.186, 1.513, 17.954], [-8.225, -2.948, 17.881], [-4.266, -1.068, 17.95], [-4.269, -5.597, 17.928], [-10.826, -2.439, 19.291], [-6.898, -5.393, 19.287], [-6.942, -10.013, 19.457], [-2.924, -3.46, 19.362], [-10.74, -7.571, 19.408], [-6.848, -0.858, 19.36], [-5.743, 1.815, 21.494], [-9.536, 4.322, 21.631], [-9.58, -0.241, 21.523], [-9.642, -4.776, 21.499], [-5.569, -3.148, 21.594], [-5.632, -7.696, 21.573], [-12.161, -4.54, 23.028], [-8.277, -7.177, 22.895], [-4.222, -1.052, 23.043], [-4.268, -5.557, 23.002], [-8.26, 1.957, 22.975], [-8.247, -2.642, 22.881]]}, "structure_relaxed_in_r2scan": {"lattice_angstrom": [[-7.861, 5.561, 0.0], [-3.93, -11.122, 0.0], [-0.381, -1.923, 40.576]], "species": ["Sb", "Sb", "Sb", "Sb", "Sb", "Sb", "Sb", "Sb", "Sb", "Sb", "Ga", "Ga", "Ga", "Ga", "Ga", "As", "As", "As", "As", "As", "P", "P", "P", "P", "P", "Ga", "Ga", "Ga", "Ga", "Ga", "Ga", "Ga", "Ga", "Ga", "Ga", "As", "As", "As", "As", "As", "Ga", "P", "Ga", "P", "Ga", "P", "Ga", "P", "Ga", "P", "As", "Ga", "As", "Ga", "As", "Ga", "As", "Ga", "As", "Ga", "Ga", "P", "Ga", "P", "Ga", "P", "Ga", "P", "Ga", "P", "As", "Ga", "As", "Ga", "As", "Ga", "As", "Ga", "As", "Ga", "Ga", "P", "Ga", "P", "Ga", "P", "Ga", "P", "Ga", "P", "As", "Ga", "As", "Ga", "As", "Ga", "As", "Ga", "As", "Ga", "Ga", "P", "Ga", "P", "Ga", "P", "Ga", "P", "Ga", "P", "As", "As", "As", "As", "As", "Ga", "Ga", "Ga", "Ga", "Ga", "Ga", "Ga", "Ga", "Ga", "Ga", "P", "P", "P", "P", "P", "As", "As", "As", "As", "As", "Ga", "Ga", "Ga", "Ga", "Ga", "Sb", "Sb", "Sb", "Sb", "Sb", "Sb", "Sb", "Sb", "Sb", "Sb", "Sb", "Sb", "Sb", "Sb", "Sb", "Sb", "Sb", "Sb", "Sb", "Sb", "Sb", "Sb", "Sb", "Sb", "Sb", "Sb", "Sb", "Sb", "Sb", "Sb", "Sb", "Sb", "Sb", "Sb", "Sb"], "cartesian_positions_angstrom": [[-5.927, 1.633, -14.278], [-5.91, -3.917, -14.224], [-9.8, -3.935, -14.234], [-5.864, -9.434, -14.242], [-1.917, -3.931, -14.209], [-3.894, -0.324, -14.431], [-3.916, -5.901, -14.235], [-7.844, -5.969, -14.268], [-7.85, -0.432, -14.195], [-7.861, 5.205, -14.179], [-5.883, 2.672, -11.804], [-9.807, -2.868, -11.782], [-5.9, -8.425, -11.778], [-1.98, -2.848, -11.775], [-5.866, -2.851, -11.774], [-3.922, -1.362, -11.849], [-3.921, -6.965, -11.783], [-7.862, -6.964, -11.771], [-7.851, 4.148, -11.738], [-7.844, -1.41, -11.716], [-5.884, -4.168, -9.806], [-5.883, 1.392, -9.808], [-1.962, 1.39, -9.805], [-9.82, -4.162, -9.799], [-1.963, -4.156, -9.801], [-3.924, 0.048, -9.863], [-3.92, -5.49, -9.837], [-7.855, -5.489, -9.835], [-7.852, 5.638, -9.817], [-7.857, 0.085, -9.808], [-5.888, -2.823, -7.853], [-5.886, 2.739, -7.858], [-5.894, -8.386, -7.854], [-9.82, -2.818, -7.848], [-1.967, -2.819, -7.848], [-3.928, -1.382, -7.877], [-3.928, -6.95, -7.876], [-7.855, -6.945, -7.871], [-7.857, 4.17, -7.865], [-7.855, -1.385, -7.858], [-7.857, -5.512, -5.902], [-5.892, 1.393, -5.891], [-7.857, 0.051, -5.897], [-9.823, -4.17, -5.889], [-3.928, -5.514, -5.905], [-1.963, 1.39, -5.89], [-3.928, 0.048, -5.905], [-5.893, -4.17, -5.89], [-3.927, -11.074, -5.901], [-1.964, -4.171, -5.888], [-7.861, -6.951, -3.931], [-5.896, 2.732, -3.931], [-7.861, -1.39, -3.931], [-9.826, -2.83, -3.931], [-3.93, -6.951, -3.931], [-5.896, -8.391, -3.931], [-3.93, -1.39, -3.931], [-5.896, -2.83, -3.931], [-7.861, 4.171, -3.931], [-1.965, -2.83, -3.931], [-7.861, -5.512, -1.965], [-5.896, 1.39, -1.965], [-7.861, 0.049, -1.965], [-9.826, -4.171, -1.965], [-3.93, -5.512, -1.965], [-1.965, 1.39, -1.965], [-3.93, 0.049, -1.965], [-5.896, -4.171, -1.965], [-3.93, -11.073, -1.965], [-1.965, -4.171, -1.965], [-7.861, -6.951, 0.0], [-5.896, 2.732, 0.0], [-7.861, -1.39, 0.0], [-9.826, -2.83, 0.0], [-3.93, -6.951, 0.0], [-5.896, -8.391, 0.0], [-3.93, -1.39, 0.0], [-5.896, -2.83, 0.0], [-7.861, 4.171, 0.0], [-1.965, -2.83, 0.0], [-7.861, -5.512, 1.965], [-5.896, 1.39, 1.965], [-7.861, 0.049, 1.965], [-9.826, -4.171, 1.965], [-3.93, -5.512, 1.965], [-1.965, 1.39, 1.965], [-3.93, 0.049, 1.965], [-5.896, -4.171, 1.965], [-3.93, -11.073, 1.965], [-1.965, -4.171, 1.965], [-7.861, -6.951, 3.931], [-5.896, 2.732, 3.931], [-7.861, -1.39, 3.931], [-9.826, -2.83, 3.931], [-3.93, -6.951, 3.931], [-5.896, -8.391, 3.931], [-3.93, -1.39, 3.931], [-5.896, -2.83, 3.931], [-7.861, 4.171, 3.931], [-1.965, -2.83, 3.931], [-7.866, -5.519, 5.901], [-5.899, 1.385, 5.896], [-7.862, 0.04, 5.903], [-9.83, -4.173, 5.897], [-3.932, -5.517, 5.9], [-1.969, 1.38, 5.883], [-3.936, 0.04, 5.897], [-5.9, -4.177, 5.895], [-3.93, -11.082, 5.9], [-1.965, -4.176, 5.893], [-7.87, -6.962, 7.877], [-3.933, -1.406, 7.865], [-7.862, -1.393, 7.884], [-3.936, -6.953, 7.877], [-7.865, 4.168, 7.881], [-5.904, 2.726, 7.855], [-5.903, -2.836, 7.854], [-9.828, -2.823, 7.852], [-1.965, -2.839, 7.853], [-5.898, -8.389, 7.822], [-7.868, 0.038, 9.862], [-3.945, 0.051, 9.814], [-7.874, -5.504, 9.833], [-3.945, -5.506, 9.846], [-7.841, 5.633, 9.835], [-5.902, 1.37, 9.807], [-9.822, -4.156, 9.816], [-5.914, -4.184, 9.812], [-1.97, 1.375, 9.767], [-1.97, -4.192, 9.804], [-3.923, -6.953, 11.823], [-7.894, -6.97, 11.801], [-3.951, -1.453, 11.729], [-7.871, -1.414, 11.837], [-7.837, 4.106, 11.742], [-5.915, -2.917, 11.806], [-5.888, 2.617, 11.811], [-1.967, -2.896, 11.773], [-9.841, -2.886, 11.815], [-5.899, -8.352, 11.652], [-3.876, -5.912, 14.33], [-7.882, -5.944, 14.273], [-4.088, -0.634, 14.262], [-7.916, -0.342, 14.301], [-5.862, 1.585, 14.287], [-5.895, -3.934, 14.28], [-7.753, 4.978, 14.25], [-2.006, 1.226, 13.859], [-9.894, -3.946, 14.262], [-1.946, -3.8, 14.244], [-5.634, -8.124, 15.98], [-8.202, -7.666, 17.832], [-12.348, -4.458, 17.786], [-8.169, 1.532, 17.915], [-8.216, -2.93, 17.803], [-4.257, -1.035, 17.893], [-4.25, -5.566, 17.865], [-10.818, -2.428, 19.237], [-6.88, -5.411, 19.237], [-6.961, -9.956, 19.374], [-2.891, -3.471, 19.336], [-10.725, -7.59, 19.392], [-6.824, -0.895, 19.324], [-5.769, 1.829, 21.516], [-9.553, 4.331, 21.634], [-9.617, -0.198, 21.516], [-9.659, -4.728, 21.519], [-5.591, -3.114, 21.571], [-5.668, -7.668, 21.576], [-12.19, -4.547, 23.057], [-8.301, -7.155, 22.918], [-4.228, -1.049, 23.019], [-4.295, -5.554, 23.01], [-8.296, 1.946, 23.012], [-8.232, -2.624, 22.907]]}}, {"contact_face": "(10-11)", "contact_strains_percent": [2.5, -3.2], "area_angstrom2": 87.4, "formula": "As28Ga52P24Sb36", "electron_barrier_eV": 0.8, "hole_barrier_eV": 1.01, "interface_energy_J_per_m2": 0.65, "rough_electron_barriers_at_the_semiconductors_upper_and_lower_faces_from_the_field_in_its_middle_eV": [0.94, 0.65], "k_mesh": [4, 2, 1], "largest_force_eV_per_angstrom": 0.068, "relaxation_settled": true, "thickest_mixed_layer_angstrom": 0.0, "contact_atoms": 36, "contact_atoms_over_3.6_angstrom_from_the_semiconductors": 23, "structure_from_the_learned_potential": {"lattice_angstrom": [[-7.861, 0.0, 0.0], [-3.93, -11.122, 0.0], [0.441, 1.147, 40.875]], "species": ["Sb", "Sb", "Sb", "Sb", "Sb", "Sb", "Sb", "Sb", "Ga", "Ga", "As", "Ga", "As", "As", "Ga", "As", "P", "P", "P", "Ga", "Ga", "P", "Ga", "Ga", "Ga", "Ga", "Ga", "Ga", "As", "As", "As", "As", "Ga", "P", "Ga", "P", "Ga", "P", "Ga", "P", "As", "Ga", "As", "Ga", "As", "Ga", "As", "Ga", "Ga", "P", "Ga", "P", "Ga", "P", "Ga", "P", "As", "Ga", "As", "Ga", "As", "Ga", "As", "Ga", "Ga", "P", "Ga", "P", "Ga", "P", "Ga", "P", "As", "Ga", "As", "Ga", "As", "Ga", "As", "Ga", "Ga", "P", "Ga", "P", "Ga", "P", "Ga", "P", "As", "As", "As", "As", "Ga", "Ga", "Ga", "Ga", "Ga", "Ga", "Ga", "P", "Ga", "P", "P", "P", "Ga", "As", "As", "Ga", "As", "Ga", "Ga", "As", "Sb", "Sb", "Sb", "Sb", "Sb", "Sb", "Sb", "Sb", "Sb", "Sb", "Sb", "Sb", "Sb", "Sb", "Sb", "Sb", "Sb", "Sb", "Sb", "Sb", "Sb", "Sb", "Sb", "Sb", "Sb", "Sb", "Sb", "Sb"], "cartesian_positions_angstrom": [[-5.682, -5.972, -15.663], [-3.144, -6.288, -14.379], [-1.807, -3.733, -14.279], [-5.913, -9.62, -14.278], [-9.727, -9.544, -14.276], [-3.931, -0.571, -14.294], [-7.779, -0.452, -14.224], [-7.137, -4.808, -13.457], [-5.838, -8.443, -11.871], [-9.778, -8.43, -11.848], [-3.868, -6.95, -11.864], [-2.027, -2.872, -11.76], [-7.758, -6.892, -11.828], [-4.049, -1.523, -11.802], [-6.089, -2.906, -11.637], [-7.948, -1.348, -11.716], [-5.917, -9.723, -9.862], [-9.782, -9.693, -9.832], [-1.932, -4.204, -9.818], [-3.948, 0.025, -9.862], [-3.899, -5.513, -9.853], [-5.892, -4.221, -9.722], [-7.843, 0.135, -9.796], [-7.841, -5.564, -9.775], [-5.906, -8.401, -7.866], [-1.95, -2.828, -7.863], [-9.824, -8.396, -7.838], [-5.88, -2.814, -7.81], [-3.933, -6.973, -7.898], [-3.912, -1.392, -7.88], [-7.848, -1.379, -7.881], [-7.866, -6.976, -7.826], [-7.861, -5.508, -5.88], [-9.827, -9.747, -5.894], [-3.928, -5.527, -5.908], [-5.891, -9.738, -5.903], [-7.853, -11.08, -5.896], [-5.891, -4.178, -5.881], [-3.931, -11.082, -5.891], [-1.966, -4.172, -5.905], [-7.861, -6.951, -3.931], [-9.826, -8.391, -3.931], [-3.93, -6.951, -3.931], [-5.896, -8.391, -3.931], [-3.93, -1.39, -3.931], [-5.896, -2.83, -3.931], [-7.861, -1.39, -3.931], [-1.965, -2.83, -3.931], [-7.861, -5.512, -1.965], [-9.826, -9.732, -1.965], [-3.93, -5.512, -1.965], [-5.896, -9.732, -1.965], [-7.861, -11.073, -1.965], [-5.896, -4.171, -1.965], [-3.93, -11.073, -1.965], [-1.965, -4.171, -1.965], [-7.861, -6.951, 0.0], [-9.826, -8.391, 0.0], [-3.93, -6.951, 0.0], [-5.896, -8.391, 0.0], [-3.93, -1.39, 0.0], [-5.896, -2.83, 0.0], [-7.861, -1.39, 0.0], [-1.965, -2.83, 0.0], [-7.861, -5.512, 1.965], [-9.826, -9.732, 1.965], [-3.93, -5.512, 1.965], [-5.896, -9.732, 1.965], [-7.861, -11.073, 1.965], [-5.896, -4.171, 1.965], [-3.93, -11.073, 1.965], [-1.965, -4.171, 1.965], [-7.861, -6.951, 3.931], [-9.826, -8.391, 3.931], [-3.93, -6.951, 3.931], [-5.896, -8.391, 3.931], [-3.93, -1.39, 3.931], [-5.896, -2.83, 3.931], [-7.861, -1.39, 3.931], [-1.965, -2.83, 3.931], [-7.866, -5.515, 5.88], [-9.834, -9.743, 5.888], [-3.934, -5.529, 5.908], [-5.896, -9.739, 5.901], [-7.864, -11.081, 5.907], [-5.896, -4.182, 5.883], [-3.935, -11.085, 5.904], [-1.973, -4.177, 5.895], [-7.869, -6.986, 7.817], [-7.861, -1.383, 7.888], [-3.941, -6.962, 7.901], [-3.932, -1.387, 7.895], [-5.902, -2.814, 7.814], [-1.962, -2.812, 7.838], [-9.84, -8.408, 7.846], [-5.898, -8.419, 7.881], [-7.898, -5.529, 9.734], [-3.912, -5.476, 9.845], [-3.945, 0.055, 9.878], [-5.923, -4.197, 9.763], [-7.858, -0.03, 9.927], [-9.836, -9.746, 9.806], [-1.961, -4.152, 9.799], [-5.884, -9.763, 9.862], [-6.109, -2.699, 11.551], [-7.877, -6.959, 11.695], [-3.9, -6.94, 11.81], [-1.92, -2.828, 11.761], [-3.978, -1.469, 11.844], [-5.898, -8.392, 11.796], [-9.857, -8.466, 11.803], [-7.937, -1.251, 12.059], [-7.23, -5.127, 13.476], [-10.303, -10.049, 13.892], [-3.679, -5.976, 14.299], [-1.791, -3.853, 14.218], [-5.784, -9.472, 14.215], [-3.908, -0.38, 14.302], [-6.998, -7.166, 15.559], [-9.802, -7.859, 15.636], [-4.084, -2.684, 17.999], [-7.99, -4.899, 18.037], [-3.983, -7.12, 18.085], [-7.986, -9.34, 18.112], [-8.006, -0.469, 17.998], [-1.497, -2.67, 19.454], [-5.396, -4.857, 19.489], [-9.27, -7.086, 19.555], [-5.364, -9.454, 19.53], [-5.434, -0.49, 19.473], [-2.827, -4.894, 21.748], [-6.698, -7.08, 21.742], [-10.558, -9.377, 21.688], [-2.624, -0.298, 21.63], [-6.74, -2.714, 21.712], [-8.067, -4.897, 23.212], [-4.075, -7.157, 23.144], [-7.937, -9.349, 23.137], [-0.147, -0.408, 23.141], [-4.226, -2.746, 23.26]]}, "structure_relaxed_in_r2scan": {"lattice_angstrom": [[-7.861, 0.0, 0.0], [-3.93, -11.122, 0.0], [0.366, 1.092, 40.869]], "species": ["Sb", "Sb", "Sb", "Sb", "Sb", "Sb", "Sb", "Sb", "Ga", "Ga", "As", "Ga", "As", "As", "Ga", "As", "P", "P", "P", "Ga", "Ga", "P", "Ga", "Ga", "Ga", "Ga", "Ga", "Ga", "As", "As", "As", "As", "Ga", "P", "Ga", "P", "Ga", "P", "Ga", "P", "As", "Ga", "As", "Ga", "As", "Ga", "As", "Ga", "Ga", "P", "Ga", "P", "Ga", "P", "Ga", "P", "As", "Ga", "As", "Ga", "As", "Ga", "As", "Ga", "Ga", "P", "Ga", "P", "Ga", "P", "Ga", "P", "As", "Ga", "As", "Ga", "As", "Ga", "As", "Ga", "Ga", "P", "Ga", "P", "Ga", "P", "Ga", "P", "As", "As", "As", "As", "Ga", "Ga", "Ga", "Ga", "Ga", "Ga", "Ga", "P", "Ga", "P", "P", "P", "Ga", "As", "As", "Ga", "As", "Ga", "Ga", "As", "Sb", "Sb", "Sb", "Sb", "Sb", "Sb", "Sb", "Sb", "Sb", "Sb", "Sb", "Sb", "Sb", "Sb", "Sb", "Sb", "Sb", "Sb", "Sb", "Sb", "Sb", "Sb", "Sb", "Sb", "Sb", "Sb", "Sb", "Sb"], "cartesian_positions_angstrom": [[-5.73, -6.034, -15.596], [-3.179, -6.266, -14.339], [-1.793, -3.755, -14.289], [-5.932, -9.627, -14.31], [-9.741, -9.535, -14.271], [-3.962, -0.563, -14.308], [-7.79, -0.442, -14.232], [-7.111, -4.805, -13.462], [-5.856, -8.442, -11.901], [-9.772, -8.427, -11.838], [-3.872, -6.964, -11.851], [-2.026, -2.858, -11.784], [-7.77, -6.883, -11.83], [-4.052, -1.507, -11.812], [-6.079, -2.905, -11.656], [-7.944, -1.35, -11.728], [-5.915, -9.711, -9.868], [-9.784, -9.699, -9.825], [-1.936, -4.189, -9.823], [-3.945, 0.032, -9.874], [-3.906, -5.5, -9.863], [-5.898, -4.207, -9.723], [-7.849, 0.131, -9.814], [-7.845, -5.56, -9.789], [-5.907, -8.402, -7.875], [-1.951, -2.829, -7.87], [-9.823, -8.397, -7.844], [-5.884, -2.807, -7.817], [-3.932, -6.968, -7.902], [-3.911, -1.385, -7.884], [-7.852, -1.372, -7.88], [-7.866, -6.968, -7.826], [-7.859, -5.506, -5.885], [-9.824, -9.742, -5.891], [-3.927, -5.526, -5.915], [-5.89, -9.733, -5.902], [-7.852, -11.077, -5.902], [-5.889, -4.173, -5.882], [-3.93, -11.08, -5.895], [-1.965, -4.169, -5.902], [-7.861, -6.951, -3.931], [-9.826, -8.391, -3.931], [-3.93, -6.951, -3.931], [-5.896, -8.391, -3.931], [-3.93, -1.39, -3.931], [-5.896, -2.83, -3.931], [-7.861, -1.39, -3.931], [-1.965, -2.83, -3.931], [-7.861, -5.512, -1.965], [-9.826, -9.732, -1.965], [-3.93, -5.512, -1.965], [-5.896, -9.732, -1.965], [-7.861, -11.073, -1.965], [-5.896, -4.171, -1.965], [-3.93, -11.073, -1.965], [-1.965, -4.171, -1.965], [-7.861, -6.951, 0.0], [-9.826, -8.391, 0.0], [-3.93, -6.951, 0.0], [-5.896, -8.391, 0.0], [-3.93, -1.39, 0.0], [-5.896, -2.83, 0.0], [-7.861, -1.39, 0.0], [-1.965, -2.83, 0.0], [-7.861, -5.512, 1.965], [-9.826, -9.732, 1.965], [-3.93, -5.512, 1.965], [-5.896, -9.732, 1.965], [-7.861, -11.073, 1.965], [-5.896, -4.171, 1.965], [-3.93, -11.073, 1.965], [-1.965, -4.171, 1.965], [-7.861, -6.951, 3.931], [-9.826, -8.391, 3.931], [-3.93, -6.951, 3.931], [-5.896, -8.391, 3.931], [-3.93, -1.39, 3.931], [-5.896, -2.83, 3.931], [-7.861, -1.39, 3.931], [-1.965, -2.83, 3.931], [-7.861, -5.512, 5.888], [-9.833, -9.739, 5.88], [-3.931, -5.527, 5.916], [-5.895, -9.735, 5.896], [-7.862, -11.074, 5.911], [-5.892, -4.176, 5.882], [-3.934, -11.079, 5.906], [-1.968, -4.174, 5.891], [-7.864, -6.985, 7.818], [-7.858, -1.374, 7.881], [-3.94, -6.959, 7.899], [-3.926, -1.378, 7.892], [-5.896, -2.806, 7.821], [-1.96, -2.81, 7.843], [-9.839, -8.407, 7.846], [-5.895, -8.422, 7.886], [-7.886, -5.518, 9.739], [-3.905, -5.464, 9.847], [-3.945, 0.047, 9.897], [-5.913, -4.182, 9.761], [-7.844, -0.018, 9.927], [-9.825, -9.739, 9.798], [-1.955, -4.146, 9.791], [-5.879, -9.764, 9.858], [-6.128, -2.72, 11.589], [-7.846, -6.947, 11.692], [-3.87, -6.938, 11.796], [-1.921, -2.828, 11.767], [-3.986, -1.488, 11.853], [-5.872, -8.381, 11.795], [-9.825, -8.464, 11.8], [-7.952, -1.242, 12.041], [-7.198, -5.136, 13.481], [-10.286, -10.054, 13.872], [-3.664, -5.975, 14.282], [-1.768, -3.868, 14.219], [-5.769, -9.458, 14.217], [-3.902, -0.338, 14.272], [-6.982, -7.191, 15.569], [-9.804, -7.903, 15.64], [-4.099, -2.668, 17.991], [-7.985, -4.869, 18.035], [-4.032, -7.054, 18.077], [-7.994, -9.313, 18.092], [-8.01, -0.44, 17.96], [-1.498, -2.629, 19.441], [-5.409, -4.839, 19.506], [-9.285, -7.07, 19.526], [-5.35, -9.428, 19.528], [-5.431, -0.472, 19.452], [-2.863, -4.853, 21.805], [-6.717, -7.07, 21.764], [-10.566, -9.372, 21.685], [-2.697, -0.408, 21.675], [-6.732, -2.698, 21.779], [-8.082, -4.896, 23.234], [-4.06, -7.176, 23.18], [-7.952, -9.368, 23.13], [-0.17, -0.401, 23.153], [-4.191, -2.704, 23.356]]}}, {"contact_face": "(10-11)", "contact_strains_percent": [4.1, -4.8], "area_angstrom2": 87.4, "formula": "As28Ga53P24Sb41", "electron_barrier_eV": 1.17, "hole_barrier_eV": 0.64, "interface_energy_J_per_m2": 0.73, "k_mesh": [4, 2, 1], "largest_force_eV_per_angstrom": 0.065, "relaxation_settled": true, "thickest_mixed_layer_angstrom": 0.2, "contact_atoms": 41, "contact_atoms_over_3.6_angstrom_from_the_semiconductors": 29, "structure_from_the_learned_potential": {"lattice_angstrom": [[-7.861, 0.0, 0.0], [-3.93, -11.122, 0.0], [1.782, 4.804, 41.563]], "species": ["Sb", "Sb", "Sb", "Sb", "Sb", "Sb", "Sb", "Sb", "Ga", "Sb", "Sb", "As", "Ga", "As", "As", "As", "Ga", "Ga", "Ga", "P", "Ga", "P", "P", "P", "Ga", "Ga", "Ga", "Ga", "Ga", "Ga", "Ga", "As", "As", "As", "As", "Ga", "P", "Ga", "P", "Ga", "P", "Ga", "P", "As", "Ga", "As", "Ga", "As", "Ga", "As", "Ga", "Ga", "P", "Ga", "P", "Ga", "P", "Ga", "P", "As", "Ga", "As", "Ga", "As", "Ga", "As", "Ga", "Ga", "P", "Ga", "P", "Ga", "P", "Ga", "P", "As", "Ga", "As", "Ga", "As", "Ga", "As", "Ga", "Ga", "P", "Ga", "P", "Ga", "P", "Ga", "P", "As", "As", "As", "As", "Ga", "Ga", "Ga", "Ga", "Ga", "P", "Ga", "Ga", "P", "P", "Ga", "P", "Ga", "Ga", "As", "Ga", "Ga", "As", "As", "As", "Sb", "Sb", "Sb", "Sb", "Sb", "Sb", "Sb", "Sb", "Sb", "Sb", "Sb", "Sb", "Sb", "Sb", "Sb", "Sb", "Sb", "Sb", "Sb", "Sb", "Sb", "Sb", "Sb", "Sb", "Sb", "Sb", "Sb", "Sb", "Sb", "Sb", "Sb"], "cartesian_positions_angstrom": [[-3.825, -7.086, -16.086], [-7.789, -4.705, -15.889], [-6.489, -8.281, -15.814], [-3.713, -2.259, -15.754], [-7.461, -0.13, -15.566], [-6.293, -2.698, -14.48], [-9.454, -9.468, -14.408], [-2.045, -3.915, -13.986], [-3.793, -0.289, -13.925], [-5.506, -10.05, -13.774], [-4.368, -5.502, -13.772], [-7.775, -6.858, -12.142], [-9.63, -8.444, -11.877], [-7.956, -1.114, -11.869], [-3.948, -1.392, -11.749], [-3.823, -7.056, -11.728], [-5.906, -8.336, -11.637], [-6.052, -2.573, -11.614], [-1.887, -2.684, -11.55], [-5.927, -4.203, -9.892], [-7.836, -5.655, -9.991], [-9.83, -9.709, -9.846], [-1.907, -4.224, -9.793], [-5.909, -9.72, -9.733], [-3.912, -5.482, -9.847], [-7.876, 0.07, -9.785], [-3.945, 0.081, -9.793], [-5.898, -2.857, -7.885], [-9.816, -8.366, -7.882], [-1.938, -2.84, -7.844], [-5.909, -8.363, -7.809], [-7.859, -6.93, -7.895], [-3.935, -6.933, -7.874], [-3.926, -1.419, -7.872], [-7.843, -1.394, -7.846], [-7.862, -5.517, -5.91], [-9.822, -9.724, -5.911], [-3.928, -5.516, -5.898], [-5.896, -9.743, -5.881], [-7.866, -11.089, -5.905], [-5.895, -4.178, -5.902], [-3.919, -11.074, -5.89], [-1.965, -4.176, -5.884], [-7.861, -6.951, -3.931], [-9.826, -8.391, -3.931], [-3.93, -6.951, -3.931], [-5.896, -8.391, -3.931], [-3.93, -1.39, -3.931], [-5.896, -2.83, -3.931], [-7.861, -1.39, -3.931], [-1.965, -2.83, -3.931], [-7.861, -5.512, -1.965], [-9.826, -9.732, -1.965], [-3.93, -5.512, -1.965], [-5.896, -9.732, -1.965], [-7.861, -11.073, -1.965], [-5.896, -4.171, -1.965], [-3.93, -11.073, -1.965], [-1.965, -4.171, -1.965], [-7.861, -6.951, 0.0], [-9.826, -8.391, 0.0], [-3.93, -6.951, 0.0], [-5.896, -8.391, 0.0], [-3.93, -1.39, 0.0], [-5.896, -2.83, 0.0], [-7.861, -1.39, 0.0], [-1.965, -2.83, 0.0], [-7.861, -5.512, 1.965], [-9.826, -9.732, 1.965], [-3.93, -5.512, 1.965], [-5.896, -9.732, 1.965], [-7.861, -11.073, 1.965], [-5.896, -4.171, 1.965], [-3.93, -11.073, 1.965], [-1.965, -4.171, 1.965], [-7.861, -6.951, 3.931], [-9.826, -8.391, 3.931], [-3.93, -6.951, 3.931], [-5.896, -8.391, 3.931], [-3.93, -1.39, 3.931], [-5.896, -2.83, 3.931], [-7.861, -1.39, 3.931], [-1.965, -2.83, 3.931], [-7.853, -5.526, 5.913], [-9.825, -9.755, 5.871], [-3.945, -5.507, 5.877], [-5.904, -9.739, 5.913], [-7.858, -11.094, 5.916], [-5.904, -4.157, 5.909], [-3.939, -11.085, 5.919], [-1.963, -4.186, 5.869], [-3.946, -6.989, 7.8], [-3.919, -1.381, 7.9], [-7.864, -6.964, 7.896], [-7.868, -1.353, 7.919], [-1.951, -2.812, 7.797], [-9.825, -8.414, 7.818], [-5.906, -2.801, 7.883], [-5.913, -8.422, 7.911], [-3.971, -5.482, 9.682], [-1.975, -4.202, 9.702], [-7.849, -5.528, 9.888], [-3.903, 0.0, 9.938], [-9.827, -9.805, 9.783], [-5.908, -4.147, 9.847], [-7.903, -0.023, 10.012], [-5.899, -9.706, 9.952], [-9.69, -8.066, 11.283], [-2.046, -2.654, 11.477], [-3.944, -6.964, 11.651], [-5.899, -2.709, 11.78], [-6.067, -8.28, 11.906], [-3.944, -1.249, 12.023], [-7.922, -1.361, 12.068], [-7.916, -6.7, 12.082], [-3.188, -4.947, 13.165], [-5.775, -4.278, 14.113], [-5.823, -0.182, 14.648], [-5.773, -9.248, 14.604], [-1.849, -2.374, 14.886], [-9.95, -6.846, 14.996], [-4.564, -2.421, 16.022], [-0.36, -0.369, 16.38], [-8.239, -9.351, 16.168], [-4.684, -7.104, 16.276], [-8.763, -4.661, 16.47], [-3.1, -4.528, 18.346], [-7.122, -2.276, 18.366], [-3.275, -0.079, 18.335], [-11.338, -8.92, 18.323], [-7.317, -6.888, 18.485], [-5.95, -9.094, 19.897], [-9.908, -6.913, 19.929], [-5.994, -4.85, 20.078], [-1.813, -2.435, 19.853], [-5.748, -0.261, 19.902], [-8.313, -4.438, 21.844], [-4.504, -2.24, 21.933], [-0.561, -0.109, 22.085], [-8.62, -8.874, 22.064], [-4.817, -6.712, 22.062], [-3.172, -9.164, 23.682], [-7.362, -6.767, 23.54], [-3.324, -4.711, 23.515], [-7.076, -2.35, 23.437], [-3.153, -0.268, 23.585]]}, "structure_relaxed_in_r2scan": {"lattice_angstrom": [[-7.861, 0.0, 0.0], [-3.93, -11.122, 0.0], [1.757, 4.809, 41.61]], "species": ["Sb", "Sb", "Sb", "Sb", "Sb", "Sb", "Sb", "Sb", "Ga", "Sb", "Sb", "As", "Ga", "As", "As", "As", "Ga", "Ga", "Ga", "P", "Ga", "P", "P", "P", "Ga", "Ga", "Ga", "Ga", "Ga", "Ga", "Ga", "As", "As", "As", "As", "Ga", "P", "Ga", "P", "Ga", "P", "Ga", "P", "As", "Ga", "As", "Ga", "As", "Ga", "As", "Ga", "Ga", "P", "Ga", "P", "Ga", "P", "Ga", "P", "As", "Ga", "As", "Ga", "As", "Ga", "As", "Ga", "Ga", "P", "Ga", "P", "Ga", "P", "Ga", "P", "As", "Ga", "As", "Ga", "As", "Ga", "As", "Ga", "Ga", "P", "Ga", "P", "Ga", "P", "Ga", "P", "As", "As", "As", "As", "Ga", "Ga", "Ga", "Ga", "Ga", "P", "Ga", "Ga", "P", "P", "Ga", "P", "Ga", "Ga", "As", "Ga", "Ga", "As", "As", "As", "Sb", "Sb", "Sb", "Sb", "Sb", "Sb", "Sb", "Sb", "Sb", "Sb", "Sb", "Sb", "Sb", "Sb", "Sb", "Sb", "Sb", "Sb", "Sb", "Sb", "Sb", "Sb", "Sb", "Sb", "Sb", "Sb", "Sb", "Sb", "Sb", "Sb", "Sb"], "cartesian_positions_angstrom": [[-3.779, -7.085, -16.117], [-7.833, -4.726, -15.827], [-6.413, -8.278, -15.862], [-3.792, -2.252, -15.763], [-7.411, -0.104, -15.528], [-6.327, -2.716, -14.457], [-9.432, -9.429, -14.399], [-2.112, -3.906, -14.007], [-3.806, -0.275, -13.936], [-5.486, -10.085, -13.783], [-4.395, -5.539, -13.785], [-7.773, -6.866, -12.137], [-9.63, -8.454, -11.866], [-7.98, -1.109, -11.85], [-3.962, -1.377, -11.752], [-3.816, -7.066, -11.738], [-5.898, -8.345, -11.642], [-6.065, -2.56, -11.605], [-1.911, -2.679, -11.556], [-5.932, -4.195, -9.89], [-7.836, -5.651, -9.99], [-9.823, -9.708, -9.827], [-1.912, -4.227, -9.803], [-5.906, -9.716, -9.73], [-3.92, -5.481, -9.863], [-7.873, 0.085, -9.776], [-3.941, 0.083, -9.786], [-5.899, -2.855, -7.882], [-9.819, -8.366, -7.87], [-1.937, -2.848, -7.85], [-5.911, -8.359, -7.805], [-7.862, -6.928, -7.892], [-3.936, -6.93, -7.881], [-3.922, -1.423, -7.871], [-7.845, -1.394, -7.847], [-7.862, -5.513, -5.908], [-9.822, -9.724, -5.906], [-3.928, -5.513, -5.9], [-5.894, -9.741, -5.881], [-7.864, -11.086, -5.905], [-5.895, -4.177, -5.901], [-3.92, -11.073, -5.889], [-1.963, -4.175, -5.884], [-7.861, -6.951, -3.931], [-9.826, -8.391, -3.931], [-3.93, -6.951, -3.931], [-5.896, -8.391, -3.931], [-3.93, -1.39, -3.931], [-5.896, -2.83, -3.931], [-7.861, -1.39, -3.931], [-1.965, -2.83, -3.931], [-7.861, -5.512, -1.965], [-9.826, -9.732, -1.965], [-3.93, -5.512, -1.965], [-5.896, -9.732, -1.965], [-7.861, -11.073, -1.965], [-5.896, -4.171, -1.965], [-3.93, -11.073, -1.965], [-1.965, -4.171, -1.965], [-7.861, -6.951, 0.0], [-9.826, -8.391, 0.0], [-3.93, -6.951, 0.0], [-5.896, -8.391, 0.0], [-3.93, -1.39, 0.0], [-5.896, -2.83, 0.0], [-7.861, -1.39, 0.0], [-1.965, -2.83, 0.0], [-7.861, -5.512, 1.965], [-9.826, -9.732, 1.965], [-3.93, -5.512, 1.965], [-5.896, -9.732, 1.965], [-7.861, -11.073, 1.965], [-5.896, -4.171, 1.965], [-3.93, -11.073, 1.965], [-1.965, -4.171, 1.965], [-7.861, -6.951, 3.931], [-9.826, -8.391, 3.931], [-3.93, -6.951, 3.931], [-5.896, -8.391, 3.931], [-3.93, -1.39, 3.931], [-5.896, -2.83, 3.931], [-7.861, -1.39, 3.931], [-1.965, -2.83, 3.931], [-7.854, -5.527, 5.911], [-9.825, -9.756, 5.874], [-3.943, -5.503, 5.874], [-5.904, -9.741, 5.91], [-7.858, -11.092, 5.912], [-5.905, -4.159, 5.906], [-3.94, -11.084, 5.916], [-1.961, -4.185, 5.868], [-3.948, -6.996, 7.793], [-3.922, -1.383, 7.895], [-7.862, -6.969, 7.895], [-7.87, -1.352, 7.919], [-1.953, -2.813, 7.79], [-9.826, -8.418, 7.821], [-5.91, -2.804, 7.876], [-5.912, -8.428, 7.904], [-3.974, -5.491, 9.673], [-1.973, -4.21, 9.697], [-7.846, -5.531, 9.882], [-3.899, -0.007, 9.937], [-9.826, -9.814, 9.784], [-5.909, -4.149, 9.836], [-7.906, -0.025, 10.017], [-5.898, -9.712, 9.944], [-9.681, -8.073, 11.284], [-2.052, -2.655, 11.453], [-3.941, -6.968, 11.649], [-5.893, -2.732, 11.783], [-6.048, -8.288, 11.893], [-3.945, -1.251, 12.02], [-7.924, -1.385, 12.062], [-7.899, -6.714, 12.08], [-3.174, -4.958, 13.157], [-5.747, -4.276, 14.096], [-5.812, -0.12, 14.619], [-5.728, -9.271, 14.619], [-1.842, -2.323, 14.882], [-9.951, -6.844, 14.999], [-4.563, -2.367, 15.982], [-0.356, -0.347, 16.384], [-8.205, -9.364, 16.195], [-4.678, -7.109, 16.286], [-8.711, -4.663, 16.447], [-3.04, -4.503, 18.298], [-7.094, -2.29, 18.398], [-3.264, -0.064, 18.292], [-11.361, -8.904, 18.347], [-7.376, -6.868, 18.549], [-5.979, -9.107, 19.917], [-9.951, -6.899, 19.998], [-5.961, -4.845, 20.07], [-1.784, -2.45, 19.852], [-5.752, -0.238, 19.877], [-8.286, -4.395, 21.788], [-4.479, -2.214, 21.912], [-0.574, -0.104, 22.134], [-8.669, -8.872, 22.084], [-4.869, -6.726, 22.135], [-3.202, -9.188, 23.751], [-7.424, -6.759, 23.539], [-3.369, -4.694, 23.481], [-7.031, -2.332, 23.44], [-3.134, -0.27, 23.653]]}}], "run_times": ["structure search with the learned potential PET-MAD, 6 runs (140 to 175 atoms): 566 to 1,122 s each on 16 vCPUs (AMD EPYC).", "r²SCAN relaxation in our DFT code, 3 runs (140 to 146 atoms): 177 to 198 s each on 16 vCPUs (AMD EPYC, Intel Xeon).", "r²SCAN single point in our DFT code (140 atoms): 412 s on 16 vCPUs (AMD EPYC).", "r²SCAN relaxation in our DFT code (175 atoms): 157 s on 60 vCPUs (AMD EPYC).", "r²SCAN single point in our DFT code (175 atoms): 133 s on 60 vCPUs (Intel Xeon).", "r²SCAN single point in our DFT code, 2 runs (140 to 146 atoms): 149 to 199 s each on 16 vCPUs (AMD EPYC)."]}